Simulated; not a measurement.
{"formula": "BaLa2Zn6", "space_group": "P6/mmm", "property": "relaxed structure and formation energy", "method": {"name": "r²SCAN", "program": "dft", "known_error": "On alloys and other crystals with few anions or none in our tests, it missed measured formation enthalpies by 0.05 eV per atom and volumes by 1.5% on average. Its competing phases and elements may have used any of our builds. Put on one zero, their energies agreed within 0.13 meV per atom in nine of ten, but about one magnetic run in fifty ended in another state."}, "notes": ["The hull is built from a list of measured and predicted phases of these elements, in the same method. Most of those were relaxed by a learned potential and then loosely by DFT, which in a few left the potential's cell as it was.", "The states at the Fermi level are averaged over about 0.1 eV.", "The formation energy is relative to bcc Ba, double hcp La and hcp Zn.", "Our list of phases has no other structure of this formula, so none was compared."], "structure": {"cell": {"a": 8.069, "c": 3.857}, "sites": [["Ba", "1a", 0, 0, 0], ["La", "2c", "1/3", "2/3", 0], ["Zn", "6k", 0.3407, 0, 0.5]], "relaxed_in": "r²SCAN", "before_relaxation": {"source": "a calculated one from the Alexandria database", "space_group": "P6/mmm", "cell": {"a": 8.182, "c": 3.788}, "sites": [["Ba", "1a", 0, 0, 0], ["La", "2c", "1/3", "2/3", 0], ["Zn", "6k", 0.3403, 0, 0.5]]}}, "values": {"formation_energy_eV_per_atom": -0.284, "energy_above_hull_meV_per_atom": 62, "cohesive_energy_eV_per_atom": 2.37, "band_gap_eV": 0.0, "states_at_fermi_level_per_eV_per_atom": 0.87, "unenhanced_sommerfeld_coefficient_mJ_per_K2_per_mol_of_atoms": 2.05, "density_g_per_cm3": 6.16, "volume_Å3_per_atom": 24.16, "magnetic_order": "none", "dimensions_of_bonding": 3, "is_polar": false, "nearest_neighbours_Å": {"Zn–Zn": 2.57, "La–Zn": 3.29, "Ba–Zn": 3.36}, "neighbours": {"Ba": "12 Zn at 3.36 Å and 2 Ba at 3.86 Å", "La": "12 Zn at 3.29 Å and 2 La at 3.86 Å", "Zn": "3 Zn (1 at 2.57 and 2 at 2.75 Å), 4 La at 3.29 Å and 2 Ba at 3.36 Å"}, "lowest_mixture_of_other_formulas": [{"formula": "LaZn2", "space_group": "Imma", "share_of_atoms": 0.417, "formation_energy_eV_per_atom": -0.4, "structure_is_from": "the Materials Project"}, {"formula": "LaZn4", "space_group": "Cmcm", "share_of_atoms": 0.417, "formation_energy_eV_per_atom": -0.372, "structure_is_from": "the Materials Project"}, {"formula": "Ba2Zn", "space_group": "I4/mmm", "share_of_atoms": 0.167, "formation_energy_eV_per_atom": -0.149, "structure_is_from": "the Materials Project"}], "energy_above_that_mixture_meV_per_atom": 62}, "notes_on_the_results": {"notes": ["DFT reaches this structure both by itself and after a learned potential has taken the relaxation's first steps. No distortion of lower symmetry was looked for, except any that an order of spins or orbitals brings, so the crystal may be unstable against one.", "Weak moments appear on a coarse mesh of k-points, but not on the finest."]}, "run_times": {"relaxation_and_ground_state": ["The learned potential PET-MAD, first guess at the structure, which DFT may not use (9 atoms): 12 s on 4 vCPUs (Intel Xeon).", "r²SCAN single point, 10 runs (9 atoms): from 8 s (225 k-points, light settings) to 55 s (468 k-points, spin-polarised) on 4 vCPUs, summing to 4.1 min.", "r²SCAN single point, 3 runs (18 atoms, spin-polarised, light settings): from 6 s (5×5×5 k-mesh) to 22 s (162 k-points) on 16 vCPUs (AMD EPYC), summing to 36 s.", "r²SCAN relaxation, 4 runs (9 atoms): from 9 s (468 k-points, 4 steps) to 32 s (468 k-points, spin-polarised, 6 steps) on 16 vCPUs, summing to 88 s.", "r²SCAN relaxation (9 atoms, 112 k-points, 4 steps): 12 s on 4 vCPUs (AMD EPYC).", "r²SCAN single point with band energies (9 atoms, 250 k-points, bands at 108 k-points): 7 s on 16 vCPUs (AMD EPYC).", "Together these used 53 vCPU-minutes."]}}